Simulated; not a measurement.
{"series": "on α-cristobalite SiO₂(101) with 4.9 single silanols per nm²: first AlL₃ binds at O–H and loses L as HL; and in this step one grafted L takes a hydrogen from another and leaves as HL", "what_changes": "the ligand L", "about": "These values are gathered from the members' own records, and the series may have further members that aren't given here. A pair of members is compared in the methods that have both. The methods disagree on it if two put it in opposite orders, each by more than any stated margin, and it's otherwise too close to tell if one is within that margin. Signs are counted likewise. A percentage is null where the mean size is within the margin. Agreement between methods doesn't show that they're right.", "quantities": [{"quantity": "the barrier from the lowest earlier minimum on the surface to the saddle, in eV", "methods_and_checks": [{"for": ["Et"], "about": "Plane-wave PAW DFT on slabs in the DFT code, with no zero-point terms. A learned potential proposed the structures, r²SCAN+rVV10 converged them, and any other method is a single point on those. This sort of step hasn't been checked against measurements. Where 17 of our saddles' energies from the gas were set against experiments, mostly for small molecules on silicon and metals, r²SCAN+rVV10 was off by 0.38 eV on average (70% of their mean size), and too low in 16. On the same structures the error was 0.30 eV (55%) in rev-vdW-DF2, 0.28 eV (51%) in RPBE. RPBE has no dispersion term, so can put a state that dispersion binds, as it does a large adsorbed molecule, far too high. The methods' agreement is therefore also counted without it."}, {"for": ["Me"], "about": "Plane-wave PAW DFT on slabs in the DFT code, with no zero-point terms. A learned potential proposed the structures, r²SCAN+rVV10 converged them, and any other method is a single point on those. This sort of step hasn't been checked against measurements. Where 17 of our saddles' energies from the gas were set against experiments, mostly for small molecules on silicon and metals, r²SCAN+rVV10 was off by 0.38 eV on average (70% of their mean size), and too low in 16. On the same structures the error was 0.30 eV (55%) in rev-vdW-DF2, 0.28 eV (51%) in RPBE. RPBE has no dispersion term, so can put a state that dispersion binds, as it does a large adsorbed molecule, far too high. The methods' agreement is therefore also counted without it. A value “on a cluster” is a hybrid's on the slab, corrected to the named method on a cluster that is cut from it, and so isn't independent of that hybrid's."}], "members": [{"member": "Et", "note": "Its own record lists a doubt.", "r²SCAN+rVV10": 2.96, "HSE06-D3(BJ)": 3.05, "rev-vdW-DF2": 2.94, "RPBE": 2.99, "ωB97M-V": 3.26}, {"member": "Me", "note": "Its own record lists a doubt.", "r²SCAN+rVV10": 3.09, "CCSD(T) on a cluster": 3.46, "HSE06-D3(BJ)": 3.18, "rev-vdW-DF2": 2.98, "RPBE": 3.02, "ωB97M-V": 3.43}], "agreement": {"margin": 0.03, "all methods but RPBE and CCSD(T) on a cluster": {"on_each_member's_sign": {"agree": 2, "disagree": 0}, "on_each_pair's_order": {"agree": 1, "disagree": 0}}, "all methods": {"on_each_member's_sign": {"agree": 2, "disagree": 0}, "on_each_pair's_order": {"agree": 0, "disagree": 0, "too_close_to_tell": 1}}, "HSE06-D3(BJ) against r²SCAN+rVV10": {"on_each_member's_sign": {"agree": 2, "disagree": 0}, "on_each_pair's_order": {"agree": 1, "disagree": 0}, "mean_difference": 0.09, "mean_absolute_difference_as_percent_of_the_mean_size": 3.0, "mean_absolute_difference_in_changes_between_members_as_percent_of_their_mean_size": 0.0}, "rev-vdW-DF2 against r²SCAN+rVV10": {"on_each_member's_sign": {"agree": 2, "disagree": 0}, "on_each_pair's_order": {"agree": 1, "disagree": 0}, "mean_difference": -0.065, "mean_absolute_difference_as_percent_of_the_mean_size": 2.1, "mean_absolute_difference_in_changes_between_members_as_percent_of_their_mean_size": 69.2}, "ωB97M-V against r²SCAN+rVV10": {"on_each_member's_sign": {"agree": 2, "disagree": 0}, "on_each_pair's_order": {"agree": 1, "disagree": 0}, "mean_difference": 0.32, "mean_absolute_difference_as_percent_of_the_mean_size": 10.6, "mean_absolute_difference_in_changes_between_members_as_percent_of_their_mean_size": 30.8}, "RPBE against r²SCAN+rVV10": {"on_each_member's_sign": {"agree": 2, "disagree": 0}, "on_each_pair's_order": {"agree": 0, "disagree": 0, "too_close_to_tell": 1}, "mean_difference": -0.02, "mean_absolute_difference_as_percent_of_the_mean_size": 1.7, "mean_absolute_difference_in_changes_between_members_as_percent_of_their_mean_size": 76.9}}}, {"quantity": "the largest rise on the whole way from the reactants to the products, any desorption included, in eV", "methods_and_checks": [{"for": ["Et"], "about": "Plane-wave PAW DFT on slabs in the DFT code, with no zero-point terms. A learned potential proposed the structures, r²SCAN+rVV10 converged them, and any other method is a single point on those. This sort of step hasn't been checked against measurements. Where 17 of our saddles' energies from the gas were set against experiments, mostly for small molecules on silicon and metals, r²SCAN+rVV10 was off by 0.38 eV on average (70% of their mean size), and too low in 16. On the same structures the error was 0.30 eV (55%) in rev-vdW-DF2, 0.28 eV (51%) in RPBE. RPBE has no dispersion term, so can put a state that dispersion binds, as it does a large adsorbed molecule, far too high. The methods' agreement is therefore also counted without it."}, {"for": ["Me"], "about": "Plane-wave PAW DFT on slabs in the DFT code, with no zero-point terms. A learned potential proposed the structures, r²SCAN+rVV10 converged them, and any other method is a single point on those. This sort of step hasn't been checked against measurements. Where 17 of our saddles' energies from the gas were set against experiments, mostly for small molecules on silicon and metals, r²SCAN+rVV10 was off by 0.38 eV on average (70% of their mean size), and too low in 16. On the same structures the error was 0.30 eV (55%) in rev-vdW-DF2, 0.28 eV (51%) in RPBE. RPBE has no dispersion term, so can put a state that dispersion binds, as it does a large adsorbed molecule, far too high. The methods' agreement is therefore also counted without it. A value “on a cluster” is a hybrid's on the slab, corrected to the named method on a cluster that is cut from it, and so isn't independent of that hybrid's."}], "members": [{"member": "Et", "note": "Its own record lists a doubt.", "r²SCAN+rVV10": 2.96, "HSE06-D3(BJ)": 3.05, "rev-vdW-DF2": 2.94, "RPBE": 2.99, "ωB97M-V": 3.26}, {"member": "Me", "note": "Its own record lists a doubt.", "r²SCAN+rVV10": 3.09, "CCSD(T) on a cluster": 3.46, "HSE06-D3(BJ)": 3.18, "rev-vdW-DF2": 2.98, "RPBE": 3.02, "ωB97M-V": 3.43}], "agreement": {"margin": 0.03, "all methods but RPBE and CCSD(T) on a cluster": {"on_each_member's_sign": {"agree": 2, "disagree": 0}, "on_each_pair's_order": {"agree": 1, "disagree": 0}}, "all methods": {"on_each_member's_sign": {"agree": 2, "disagree": 0}, "on_each_pair's_order": {"agree": 0, "disagree": 0, "too_close_to_tell": 1}}, "HSE06-D3(BJ) against r²SCAN+rVV10": {"on_each_member's_sign": {"agree": 2, "disagree": 0}, "on_each_pair's_order": {"agree": 1, "disagree": 0}, "mean_difference": 0.09, "mean_absolute_difference_as_percent_of_the_mean_size": 3.0, "mean_absolute_difference_in_changes_between_members_as_percent_of_their_mean_size": 0.0}, "rev-vdW-DF2 against r²SCAN+rVV10": {"on_each_member's_sign": {"agree": 2, "disagree": 0}, "on_each_pair's_order": {"agree": 1, "disagree": 0}, "mean_difference": -0.065, "mean_absolute_difference_as_percent_of_the_mean_size": 2.1, "mean_absolute_difference_in_changes_between_members_as_percent_of_their_mean_size": 69.2}, "ωB97M-V against r²SCAN+rVV10": {"on_each_member's_sign": {"agree": 2, "disagree": 0}, "on_each_pair's_order": {"agree": 1, "disagree": 0}, "mean_difference": 0.32, "mean_absolute_difference_as_percent_of_the_mean_size": 10.6, "mean_absolute_difference_in_changes_between_members_as_percent_of_their_mean_size": 30.8}, "RPBE against r²SCAN+rVV10": {"on_each_member's_sign": {"agree": 2, "disagree": 0}, "on_each_pair's_order": {"agree": 0, "disagree": 0, "too_close_to_tell": 1}, "mean_difference": -0.02, "mean_absolute_difference_as_percent_of_the_mean_size": 1.7, "mean_absolute_difference_in_changes_between_members_as_percent_of_their_mean_size": 76.9}}}]}